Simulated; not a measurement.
{"formula": "BaTi2TeO8", "space_group": "C2/m", "property": "band gap", "method": {"name": "HSE06, without phonons or spin–orbit coupling, but for the values that name the coupling", "program": "dft"}, "notes": ["HSE06's band edges were sought on its k-mesh, at points where the ground state's bands lie at or near their edges, and where its own levels pointed to a narrower gap. So a place that symmetry doesn't fix is usually taken from those bands, and is only rough.", "The change that spin–orbit coupling makes to the gap is from HSE06 made self-consistent with it.", "Coordinates of k are in the reciprocal axes of the conventional cell."], "structure": {"cell": {"a": 8.63, "b": 5.788, "c": 7.704, "beta": 92.5}, "sites": [["Ba", "2a", 0, 0, 0], ["Ti", "4i", 0.3708, 0, 0.7017], ["Te", "2c", 0, 0, 0.5], ["O", "4i", 0.2188, 0, 0.5289], ["O", "4i", 0.3078, 0, 0.907], ["O", "8j", 0.0112, 0.2285, 0.3197]], "relaxed_in": "r²SCAN", "starting_structure": "a calculated one from the Alexandria database"}, "values": {"band_gap_eV": 4.94, "gap_type": "indirect", "valence_top_at": "zone-boundary point k = (0, 0, 0.5)", "conduction_bottom_at": "near k = (0, 0.57, 0)", "least_direct_gap_eV": 5.15, "least_direct_gap_at": "near k = (0, 0.72, 0)", "band_gap_with_spin_orbit_eV": 4.94, "least_direct_gap_with_spin_orbit_eV": 5.15}, "ground_state": {"method": "r²SCAN", "program": "dft", "energy_above_hull_meV_per_atom": 115, "band_gap_eV": 3.76, "band_gap_with_spin_orbit_eV": 3.76, "magnetic_order": "none"}, "notes_on_the_results": {"on_the_method": {"known_error": "In our tests on 35 oxides of early transition metals to which it gave over 4 eV, HSE06's gap was always wider than the measured one, mostly an edge of absorption, by 1.0 eV on average."}}, "run_times": {"this_property": ["HSE06 single point with band energies, 2 runs (12 atoms): 12 s (24 k-points, bands at 2 k-points) and 15 s (36 k-points, bands at 5 k-points) on 16 vCPUs (AMD EPYC).", "HSE06+SOC single point with band energies (12 atoms, 24 k-points, bands at 2 k-points): 80 s on 16 vCPUs (AMD EPYC).", "Together these used 29 vCPU-minutes."]}}